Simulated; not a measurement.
{"series": "HfO2 with n Ta on cation sites and n N on anion sites, in a cell of 32 formula units, stress-free", "what_changes": "the number n", "about": "These values are gathered from the members' own records, and the series may have further members that aren't given here. A pair of members is compared in the methods that have both. The methods disagree on it if two put it in opposite orders, each by more than any stated margin, and it's otherwise too close to tell if one is within that margin. Signs are counted likewise. A percentage is null where the mean size is within the margin. Agreement between methods doesn't show that they're right.", "quantities": [{"quantity": "the monoclinic (P2₁/c) phase's energy over the polar phase's, in meV per formula unit", "methods_and_checks": ["DFT, from structures that the learned potential PET-MAD proposed. Each semilocal functional has its own relaxations, and any other method is a single point on those of r²SCAN+rVV10. The nearest checks against measurements follow, for r²SCAN+rVV10. The tetragonal phase's energy over the monoclinic's at 0 K, against the heats of that change in hot HfO2 and ZrO2: 28% too high on 2 values (mark 30%); the change is 98% off. This missed our marks. Whether the dopants with which one lab found a high remanent polarisation (Y, La, Sr, Ba, Nd, Sm and Er) favour polar over monoclinic HfO2, at 6.25%, more than those with a low one (Al, Ga, In, Mg, Co and Ni): 42 of 42 pairs go the right way. This met our marks. The order within either group wasn't tested. Which way HfO2's phases move with more Y, Sr, Ba, Mg or Ce, against experiment: 5 of 6 go the right way. This met our marks. The wrong one is Mg's."], "members": [{"member": "n = 0 (Hf32O64)", "r²SCAN+rVV10": -44.2, "r²SCAN": -61.7, "PBEsol": -60.8, "LDA": -49.6, "HSE06": -69.3, "RPA@r²SCAN": -45.1}, {"member": "n = 1 (Hf31TaO63N)", "r²SCAN+rVV10": -48.2, "r²SCAN": -65.6, "PBEsol": -64.7, "LDA": -53.9, "HSE06": -73.5}, {"member": "n = 2 (Hf30Ta2O62N2)", "r²SCAN+rVV10": -52.9, "r²SCAN": -70.2, "PBEsol": -69.3, "LDA": -58.9, "HSE06": -78.2}, {"member": "n = 4 (Hf28Ta4O60N4)", "r²SCAN+rVV10": -59.3, "r²SCAN": -76.5, "PBEsol": -75.2, "LDA": -65.2, "HSE06": -84.7}], "agreement": {"margin": 2.0, "all methods": {"on_each_member's_sign": {"agree": 4, "disagree": 0}, "on_each_pair's_order": {"agree": 6, "disagree": 0}}, "r²SCAN against r²SCAN+rVV10": {"on_each_member's_sign": {"agree": 4, "disagree": 0}, "on_each_pair's_order": {"agree": 6, "disagree": 0}, "mean_difference": -17.4, "mean_absolute_difference_as_percent_of_the_mean_size": 33.9, "mean_absolute_difference_in_changes_between_members_as_percent_of_their_mean_size": 2.0}, "PBEsol against r²SCAN+rVV10": {"on_each_member's_sign": {"agree": 4, "disagree": 0}, "on_each_pair's_order": {"agree": 6, "disagree": 0}, "mean_difference": -16.4, "mean_absolute_difference_as_percent_of_the_mean_size": 32.0, "mean_absolute_difference_in_changes_between_members_as_percent_of_their_mean_size": 4.4}, "LDA against r²SCAN+rVV10": {"on_each_member's_sign": {"agree": 4, "disagree": 0}, "on_each_pair's_order": {"agree": 6, "disagree": 0}, "mean_difference": -5.75, "mean_absolute_difference_as_percent_of_the_mean_size": 11.2, "mean_absolute_difference_in_changes_between_members_as_percent_of_their_mean_size": 4.0}, "HSE06 against r²SCAN+rVV10": {"on_each_member's_sign": {"agree": 4, "disagree": 0}, "on_each_pair's_order": {"agree": 6, "disagree": 0}, "mean_difference": -25.3, "mean_absolute_difference_as_percent_of_the_mean_size": 49.4, "mean_absolute_difference_in_changes_between_members_as_percent_of_their_mean_size": 1.8}}}, {"quantity": "the tetragonal (P4₂/nmc) phase's energy over the polar phase's, in meV per formula unit", "methods_and_checks": ["DFT, from structures that the learned potential PET-MAD proposed. Each semilocal functional has its own relaxations, and any other method is a single point on those of r²SCAN+rVV10. The nearest checks against measurements follow, for r²SCAN+rVV10. The tetragonal phase's energy over the monoclinic's at 0 K, against the heats of that change in hot HfO2 and ZrO2: 28% too high on 2 values (mark 30%); the change is 98% off. This missed our marks. Whether the dopants with which one lab found a high remanent polarisation (Y, La, Sr, Ba, Nd, Sm and Er) favour polar over monoclinic HfO2, at 6.25%, more than those with a low one (Al, Ga, In, Mg, Co and Ni): 42 of 42 pairs go the right way. This met our marks. The order within either group wasn't tested. Which way HfO2's phases move with more Y, Sr, Ba, Mg or Ce, against experiment: 5 of 6 go the right way. This met our marks. The wrong one is Mg's."], "members": [{"member": "n = 0 (Hf32O64)", "r²SCAN+rVV10": 81.3, "r²SCAN": 82.7, "PBEsol": 75.3, "LDA": 68.3, "HSE06": 77.2, "RPA@r²SCAN": 74.4}, {"member": "n = 1 (Hf31TaO63N)", "note": "Its own record lists a doubt. The cell that is listed as tetragonal is so only on average. It has distorted with the cell's own period, and only 35% of the Hf and Zr that could have eight bonds keep them. An undistorted tetragonal phase would lie higher.", "r²SCAN+rVV10": 77.6, "r²SCAN": 74.1, "PBEsol": 70.5, "HSE06": 69.9}, {"member": "n = 2 (Hf30Ta2O62N2)", "note": "Its own record lists a doubt. The cell that is listed as tetragonal is so only on average. It has distorted with the cell's own period, and only 63% of the Hf and Zr that could have eight bonds keep them. An undistorted tetragonal phase would lie higher.", "r²SCAN+rVV10": 69.1, "r²SCAN": 63.3, "PBEsol": 62.5, "LDA": 65.0, "HSE06": 59.7}, {"member": "n = 4 (Hf28Ta4O60N4)", "note": "Its own record lists a doubt. The cell that is listed as tetragonal is so only on average. It has distorted with the cell's own period, and only 61% of the Hf and Zr that could have eight bonds keep them. An undistorted tetragonal phase would lie higher.", "r²SCAN+rVV10": 63.2, "r²SCAN": 57.2, "PBEsol": 59.2, "LDA": 60.8, "HSE06": 52.7}]}, {"quantity": "the polar phase's gap, in eV", "methods_and_checks": ["DFT, from structures that the learned potential PET-MAD proposed. Each semilocal functional has its own relaxations, and any other method is a single point on those of r²SCAN+rVV10. The gap counts a defect's level. The nearest checks against measurements follow. The HSE06 gap, against a film of Hf0.5Zr0.5O2: 6% too high on 1 value (mark 10%). This met our marks."], "members": [{"member": "n = 0 (Hf32O64)", "r²SCAN+rVV10": 4.98, "r²SCAN": 4.98, "PBEsol": 4.38, "LDA": 4.37, "HSE06": 6.14, "G₀W₀@r²SCAN": 6.47}, {"member": "n = 1 (Hf31TaO63N)", "r²SCAN+rVV10": 4.08, "r²SCAN": 4.11, "PBEsol": 3.62, "LDA": 3.59, "HSE06": 5.11}, {"member": "n = 2 (Hf30Ta2O62N2)", "r²SCAN+rVV10": 4.01, "r²SCAN": 4.03, "PBEsol": 3.54, "LDA": 3.51, "HSE06": 5.03}, {"member": "n = 4 (Hf28Ta4O60N4)", "r²SCAN+rVV10": 3.53, "r²SCAN": 3.55, "PBEsol": 3.12, "LDA": 3.09, "HSE06": 4.47}], "agreement": {"margin": 0.03, "all methods": {"on_each_member's_sign": {"agree": 4, "disagree": 0}, "on_each_pair's_order": {"agree": 6, "disagree": 0}}, "r²SCAN against r²SCAN+rVV10": {"on_each_member's_sign": {"agree": 4, "disagree": 0}, "on_each_pair's_order": {"agree": 6, "disagree": 0}, "mean_difference": 0.0175, "mean_absolute_difference_as_percent_of_the_mean_size": 0.4, "mean_absolute_difference_in_changes_between_members_as_percent_of_their_mean_size": 2.0}, "PBEsol against r²SCAN+rVV10": {"on_each_member's_sign": {"agree": 4, "disagree": 0}, "on_each_pair's_order": {"agree": 6, "disagree": 0}, "mean_difference": -0.485, "mean_absolute_difference_as_percent_of_the_mean_size": 11.7, "mean_absolute_difference_in_changes_between_members_as_percent_of_their_mean_size": 13.1}, "LDA against r²SCAN+rVV10": {"on_each_member's_sign": {"agree": 4, "disagree": 0}, "on_each_pair's_order": {"agree": 6, "disagree": 0}, "mean_difference": -0.51, "mean_absolute_difference_as_percent_of_the_mean_size": 12.3, "mean_absolute_difference_in_changes_between_members_as_percent_of_their_mean_size": 11.8}, "HSE06 against r²SCAN+rVV10": {"on_each_member's_sign": {"agree": 4, "disagree": 0}, "on_each_pair's_order": {"agree": 6, "disagree": 0}, "mean_difference": 1.04, "mean_absolute_difference_as_percent_of_the_mean_size": 25.0, "mean_absolute_difference_in_changes_between_members_as_percent_of_their_mean_size": 15.2}}}, {"quantity": "the barrier to uniform reversal by the tetragonal structure, in meV per formula unit", "methods_and_checks": ["DFT, from structures that the learned potential PET-MAD proposed. Each semilocal functional has its own relaxations, and any other method is a single point on those of r²SCAN+rVV10. A barrier is its top over the starting state, so it leaves out the larger climb from any lower structure on the way. Barriers have no measured values. The nearest checks against measurements follow, for r²SCAN+rVV10. The steepest slope of a uniform reversal's energy against its polarisation, on the route where it's least, against the coercive fields along c of (111) HfO2 films with Ce, Y or Zr: 7.7 times as large on 5 values (mark 50%). This missed our marks. Films switch by nuclei and moving walls."], "members": [{"member": "n = 0 (Hf32O64)", "r²SCAN+rVV10": 85.6, "r²SCAN": 84.6, "PBEsol": 79.8, "LDA": 78.9, "HSE06": 80.2, "RPA@r²SCAN": 83.9}, {"member": "n = 1 (Hf31TaO63N)", "r²SCAN+rVV10": 85.8, "r²SCAN": 84.2, "PBEsol": 80.8, "LDA": 80.3, "HSE06": 80.3}, {"member": "n = 2 (Hf30Ta2O62N2)", "r²SCAN+rVV10": 82.6, "r²SCAN": 78.8, "PBEsol": 78.5, "LDA": 80.9, "HSE06": 74.4}, {"member": "n = 4 (Hf28Ta4O60N4)", "r²SCAN+rVV10": 82.1, "r²SCAN": 74.4, "PBEsol": 79.4, "LDA": 93.5, "HSE06": 71.7}], "agreement": {"margin": 2.0, "all methods": {"on_each_member's_sign": {"agree": 4, "disagree": 0}, "on_each_pair's_order": {"agree": 0, "disagree": 3, "too_close_to_tell": 3}}, "r²SCAN against r²SCAN+rVV10": {"on_each_member's_sign": {"agree": 4, "disagree": 0}, "on_each_pair's_order": {"agree": 4, "disagree": 0, "too_close_to_tell": 2}, "mean_difference": -3.52, "mean_absolute_difference_as_percent_of_the_mean_size": 4.2, "mean_absolute_difference_in_changes_between_members_as_percent_of_their_mean_size": 158.2}, "PBEsol against r²SCAN+rVV10": {"on_each_member's_sign": {"agree": 4, "disagree": 0}, "on_each_pair's_order": {"agree": 1, "disagree": 0, "too_close_to_tell": 5}, "mean_difference": -4.4, "mean_absolute_difference_as_percent_of_the_mean_size": 5.2, "mean_absolute_difference_in_changes_between_members_as_percent_of_their_mean_size": 72.3}, "LDA against r²SCAN+rVV10": {"on_each_member's_sign": {"agree": 4, "disagree": 0}, "on_each_pair's_order": {"agree": 0, "disagree": 2, "too_close_to_tell": 4}, "mean_difference": -0.625, "mean_absolute_difference_as_percent_of_the_mean_size": 7.5, "mean_absolute_difference_in_changes_between_members_as_percent_of_their_mean_size": 412.1}, "HSE06 against r²SCAN+rVV10": {"on_each_member's_sign": {"agree": 4, "disagree": 0}, "on_each_pair's_order": {"agree": 4, "disagree": 0, "too_close_to_tell": 2}, "mean_difference": -7.37, "mean_absolute_difference_as_percent_of_the_mean_size": 8.8, "mean_absolute_difference_in_changes_between_members_as_percent_of_their_mean_size": 125.5}}}, {"quantity": "the barrier to uniform reversal across the cation planes, in meV per formula unit", "methods_and_checks": ["DFT, from structures that the learned potential PET-MAD proposed. Each semilocal functional has its own relaxations, and any other method is a single point on those of r²SCAN+rVV10. A barrier is its top over the starting state, so it leaves out the larger climb from any lower structure on the way. Barriers have no measured values. The nearest checks against measurements follow, for r²SCAN+rVV10. The steepest slope of a uniform reversal's energy against its polarisation, on the route where it's least, against the coercive fields along c of (111) HfO2 films with Ce, Y or Zr: 7.7 times as large on 5 values (mark 50%). This missed our marks. Films switch by nuclei and moving walls."], "members": [{"member": "n = 0 (Hf32O64)", "r²SCAN+rVV10": 167.7, "r²SCAN": 182.0, "PBEsol": 170.5, "LDA": 166.2, "HSE06": 200.1, "RPA@r²SCAN": 180.2}, {"member": "n = 1 (Hf31TaO63N)", "r²SCAN+rVV10": 162.5, "r²SCAN": 175.9, "PBEsol": 161.1, "LDA": 156.3, "HSE06": 191.0}, {"member": "n = 2 (Hf30Ta2O62N2)", "r²SCAN+rVV10": 165.1, "r²SCAN": 176.9, "PBEsol": 166.2, "LDA": 164.7, "HSE06": 193.8}, {"member": "n = 4 (Hf28Ta4O60N4)", "r²SCAN+rVV10": 150.8, "r²SCAN": 160.2, "PBEsol": 151.5, "LDA": 152.9, "HSE06": 174.9}], "agreement": {"margin": 2.0, "all methods": {"on_each_member's_sign": {"agree": 4, "disagree": 0}, "on_each_pair's_order": {"agree": 4, "disagree": 0, "too_close_to_tell": 2}}, "r²SCAN against r²SCAN+rVV10": {"on_each_member's_sign": {"agree": 4, "disagree": 0}, "on_each_pair's_order": {"agree": 5, "disagree": 0, "too_close_to_tell": 1}, "mean_difference": 12.2, "mean_absolute_difference_as_percent_of_the_mean_size": 7.6, "mean_absolute_difference_in_changes_between_members_as_percent_of_their_mean_size": 30.6}, "PBEsol against r²SCAN+rVV10": {"on_each_member's_sign": {"agree": 4, "disagree": 0}, "on_each_pair's_order": {"agree": 6, "disagree": 0}, "mean_difference": 0.8, "mean_absolute_difference_as_percent_of_the_mean_size": 0.9, "mean_absolute_difference_in_changes_between_members_as_percent_of_their_mean_size": 24.4}, "LDA against r²SCAN+rVV10": {"on_each_member's_sign": {"agree": 4, "disagree": 0}, "on_each_pair's_order": {"agree": 5, "disagree": 0, "too_close_to_tell": 1}, "mean_difference": -1.5, "mean_absolute_difference_as_percent_of_the_mean_size": 1.6, "mean_absolute_difference_in_changes_between_members_as_percent_of_their_mean_size": 48.8}, "HSE06 against r²SCAN+rVV10": {"on_each_member's_sign": {"agree": 4, "disagree": 0}, "on_each_pair's_order": {"agree": 6, "disagree": 0}, "mean_difference": 28.4, "mean_absolute_difference_as_percent_of_the_mean_size": 17.6, "mean_absolute_difference_in_changes_between_members_as_percent_of_their_mean_size": 47.1}}}, {"quantity": "the barrier on the lowest free path found, in meV per formula unit", "methods_and_checks": ["DFT, from structures that the learned potential PET-MAD proposed. Each semilocal functional has its own relaxations, and any other method is a single point on those of r²SCAN+rVV10. A barrier is its top over the starting state, so it leaves out the larger climb from any lower structure on the way. On a free path the rows of atoms needn't reverse in step, so its barrier depends on the cell's size. The main method is r²SCAN+rVV10. The other methods have only the saddle that is highest in the main one. Barriers have no measured values. The nearest checks against measurements follow, for r²SCAN+rVV10. The steepest slope of a uniform reversal's energy against its polarisation, on the route where it's least, against the coercive fields along c of (111) HfO2 films with Ce, Y or Zr: 7.7 times as large on 5 values (mark 50%). This missed our marks. Films switch by nuclei and moving walls."], "members": [{"member": "n = 0 (Hf32O64)", "r²SCAN+rVV10": 60.9, "r²SCAN": 65.4, "PBEsol": 60.0, "LDA": 59.7}, {"member": "n = 1 (Hf31TaO63N)", "r²SCAN+rVV10": 59.8, "r²SCAN": 64.4, "PBEsol": 58.4, "LDA": 57.9}, {"member": "n = 2 (Hf30Ta2O62N2)", "r²SCAN+rVV10": 62.0, "PBEsol": 59.9, "LDA": 59.7}, {"member": "n = 4 (Hf28Ta4O60N4)", "r²SCAN+rVV10": 60.6, "r²SCAN": 64.5, "PBEsol": 58.7, "LDA": 59.2}]}, {"quantity": "the polarisation that reverses by the tetragonal structure, in μC/cm²", "methods_and_checks": ["DFT, from structures that the learned potential PET-MAD proposed. Each semilocal functional has its own relaxations, and any other method is a single point on those of r²SCAN+rVV10. The nearest checks against measurements follow, for r²SCAN+rVV10. The polarisation by the tetragonal route, against spontaneous ones inferred from Y-doped HfO2 films: 12% off on 3 values (mark 20%). This met our marks. That polarisation, against √3 times the remanent one of (111) HfO2 films with Ce, Y or Zr: 2.1 times as large on 5 values (mark 20%); the changes are 46% off; 2 of 2 go the right way. This missed our marks. A remanent value counts only the part of a film that is polar and switches."], "members": [{"member": "n = 0 (Hf32O64)", "r²SCAN+rVV10": 53.9, "r²SCAN": 52.2, "PBEsol": 54.4, "LDA": 56.9}, {"member": "n = 1 (Hf31TaO63N)", "r²SCAN+rVV10": 54.0, "r²SCAN": 52.0, "PBEsol": 54.4, "LDA": 56.8}, {"member": "n = 2 (Hf30Ta2O62N2)", "r²SCAN+rVV10": 53.8, "r²SCAN": 51.7, "PBEsol": 54.2, "LDA": 56.7}, {"member": "n = 4 (Hf28Ta4O60N4)", "r²SCAN+rVV10": 54.6, "r²SCAN": 52.6, "PBEsol": 55.2, "LDA": 57.6}], "agreement": {"margin": 0.3, "all methods": {"on_each_member's_sign": {"agree": 4, "disagree": 0}, "on_each_pair's_order": {"agree": 3, "disagree": 0, "too_close_to_tell": 3}}, "r²SCAN against r²SCAN+rVV10": {"on_each_member's_sign": {"agree": 4, "disagree": 0}, "on_each_pair's_order": {"agree": 3, "disagree": 0, "too_close_to_tell": 3}, "mean_difference": -1.95, "mean_absolute_difference_as_percent_of_the_mean_size": 3.6, "mean_absolute_difference_in_changes_between_members_as_percent_of_their_mean_size": 48.0}, "PBEsol against r²SCAN+rVV10": {"on_each_member's_sign": {"agree": 4, "disagree": 0}, "on_each_pair's_order": {"agree": 3, "disagree": 0, "too_close_to_tell": 3}, "mean_difference": 0.475, "mean_absolute_difference_as_percent_of_the_mean_size": 0.9, "mean_absolute_difference_in_changes_between_members_as_percent_of_their_mean_size": 28.0}, "LDA against r²SCAN+rVV10": {"on_each_member's_sign": {"agree": 4, "disagree": 0}, "on_each_pair's_order": {"agree": 3, "disagree": 0, "too_close_to_tell": 3}, "mean_difference": 2.93, "mean_absolute_difference_as_percent_of_the_mean_size": 5.4, "mean_absolute_difference_in_changes_between_members_as_percent_of_their_mean_size": 28.0}}}, {"quantity": "the polarisation that reverses across the cation planes, in μC/cm²", "methods_and_checks": ["DFT, from structures that the learned potential PET-MAD proposed. Each semilocal functional has its own relaxations, and any other method is a single point on those of r²SCAN+rVV10. The nearest checks against measurements follow, for r²SCAN+rVV10. The polarisation by the tetragonal route, against spontaneous ones inferred from Y-doped HfO2 films: 12% off on 3 values (mark 20%). This met our marks. That polarisation, against √3 times the remanent one of (111) HfO2 films with Ce, Y or Zr: 2.1 times as large on 5 values (mark 20%); the changes are 46% off; 2 of 2 go the right way. This missed our marks. A remanent value counts only the part of a film that is polar and switches."], "members": [{"member": "n = 0 (Hf32O64)", "r²SCAN+rVV10": 68.2, "r²SCAN": 69.3, "PBEsol": 67.7, "LDA": 67.4}, {"member": "n = 1 (Hf31TaO63N)", "r²SCAN+rVV10": 67.9, "PBEsol": 67.6, "LDA": 67.3}, {"member": "n = 2 (Hf30Ta2O62N2)", "r²SCAN+rVV10": 67.9, "PBEsol": 67.6, "LDA": 67.3}, {"member": "n = 4 (Hf28Ta4O60N4)", "r²SCAN+rVV10": 67.8, "r²SCAN": 69.1, "PBEsol": 67.3, "LDA": 67.0}]}]}